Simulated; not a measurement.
{"formula": "FeW3(PO4)6", "space_group": "P1", "property": "effective masses", "method": {"name": "r²SCAN+U without spin–orbit coupling or phonons, as the bare bands' conductivity masses, averaged over each edge's carriers at 300 K", "program": "The DFT code and BoltzTraP2 26.3.1"}, "notes": ["A carrier's mass is the harmonic mean over directions.", "The distance to the next band is the least at one k-point, among the states within 0.1 eV of the edge.", "A density-of-states mass is that of one band with both spins which would hold as many carriers.", "Spin–orbit coupling on its heavy atoms can change the masses markedly.", "The moments are held in their order, which a real crystal may have lost at 300 K. Another order, even of nearly the same energy, can halve or double a heavy mass.", "These masses can depend strongly on the U, and with the same U two codes differed by a quarter in one of our tests. Real carriers in such a crystal may hop as small polarons, which are left out.", "Coordinates of k are in the reciprocal axes of the conventional cell.", "The remaining notes are on the crystal's structure and ground state.", "The gap in r²SCAN+U may be too narrow, but a U on Mo or W can also open a gap in a crystal that is really a metal.", "The magnetic orders were compared without spin–orbit coupling, which is strong on W, and can change which is lowest.", "r²SCAN+U can choose the wrong magnetic order, or give one to a crystal that really has none.", "With a U, an order of the d orbitals can distort a crystal far more than it really does."], "caution": "Some of these results are doubtful; see the notes after them.", "structure": {"cell": {"a": 8.557, "b": 8.57, "c": 8.818, "alpha": 118.71, "beta": 90.03, "gamma": 119.8}, "sites": [["Fe", "1a", 0, 0, 0], ["W", "1a", 0.2133, 0.4262, 0.6469], ["W", "1a", 0.5029, 0.9986, 0.496], ["W", "1a", 0.7132, 0.4202, 0.1384], ["P", "1a", 0.1127, 0.4914, 0.3124], ["P", "1a", 0.3198, 0.2095, 0.8195], ["P", "1a", 0.3873, 0.2086, 0.3151], ["P", "1a", 0.6088, 0.9307, 0.8274], ["P", "1a", 0.8272, 0.9311, 0.3204], ["P", "1a", 0.8892, 0.4962, 0.8181], ["O", "1a", 0.0803, 0.5217, 0.794], ["O", "1a", 0.1156, 0.3176, 0.1526], ["O", "1a", 0.1399, 0.4982, 0.4872], ["O", "1a", 0.1609, 0.0497, 0.8445], ["O", "1a", 0.2143, 0.0482, 0.153], ["O", "1a", 0.2638, 0.7107, 0.3474], ["O", "1a", 0.291, 0.3699, 0.8145], ["O", "1a", 0.3492, 0.3348, 0.4909], ["O", "1a", 0.3578, 0.0952, 0.6437], ["O", "1a", 0.4499, 0.7147, 0.7941], ["O", "1a", 0.4515, 0.0852, 0.3506], ["O", "1a", 0.508, 0.3572, 0.9822], ["O", "1a", 0.5574, 0.3815, 0.3014], ["O", "1a", 0.5567, 0.9311, 0.6573], ["O", "1a", 0.6004, 0.104, 0.9928], ["O", "1a", 0.6331, 0.8876, 0.343], ["O", "1a", 0.7394, 0.2904, 0.6375], ["O", "1a", 0.7968, 0.9612, 0.8471], ["O", "1a", 0.821, 0.7325, 0.2809], ["O", "1a", 0.8538, 0.9688, 0.1702], ["O", "1a", 0.8623, 0.4552, 0.9699], ["O", "1a", 0.8918, 0.6854, 0.8523], ["O", "1a", 0.9181, 0.4651, 0.276], ["O", "1a", 0.9847, 0.1245, 0.5046]], "relaxed_in": "r²SCAN+U (U = 2.5 eV on Fe and 3 eV on W)", "starting_structure": "a calculated one from the Materials Project"}, "values": {"electron_mass_mₑ": 5.7, "electron_masses_by_direction_mₑ": {"at 14° from [10−1]": 3.0, "at 15° from [101]": 7.8, "at 3° from the normal to the ac plane": 14}, "electron_density_of_states_mass_mₑ": 4.5, "effective_density_of_conduction_states_at_300_K_per_cm3": 2.4e+20, "conduction_bottom_at": "zone-boundary point k = (0, 0.5, 0)", "distance_to_the_next_conduction_band_of_its_spin_eV": 0.02, "distance_to_the_conduction_bottom_of_the_other_spin_eV": 0.56, "hole_mass_mₑ": 15, "hole_masses_by_direction_mₑ": {"at 20° from the normal to the ac plane": 9.2, "at 19° from a": 20, "at 22° from the normal to the ab plane": 24}, "hole_density_of_states_mass_mₑ": 5.9, "effective_density_of_valence_states_at_300_K_per_cm3": 3.6e+20, "valence_top_at": "zone-boundary point k = (0.5, 0, −0.5)", "distance_to_the_next_valence_band_of_its_spin_eV": 0.11, "distance_to_the_valence_top_of_the_other_spin_eV": 1.71}, "ground_state": {"method": "r²SCAN+U", "program": "dft", "energy_above_hull_meV_per_atom": 3, "magnetic_order": "ferrimagnetic"}, "notes_on_the_results": {"notes": ["The remaining notes are on the crystal's structure and ground state.", "The crystal's relaxation began in space group R3 with 34 atoms in the primitive cell, and didn't keep that symmetry."], "on_the_method": {"known_error": "We have no test on magnets or on bands as narrow as its electrons' and holes', whose masses depend strongly on the functional and the U, and whose real carriers often hop as small polarons."}}, "run_times": {"this_property": ["r²SCAN+U single point with band energies, 5 runs (34 atoms, 108 k-points, spin-polarised): from 1.9 min (bands at 34 k-points) to 6.4 min (bands at 320 k-points) on 16 vCPUs (AMD EPYC), summing to 19 min.", "BoltzTraP2, band interpolation and Boltzmann transport (34 atoms, 10 bands, 361 irreducible k-points): 9 s on 4 vCPUs (Intel Xeon).", "Together these used 5.1 vCPU-hours."]}}